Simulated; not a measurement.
{"title": "Next cycle's ligand exchange, on β-Si₃N₄(0001) with 6.0 NH₂ and 6.0 NH per nm²: first BCl₃ binds at N–H and loses Cl as HCl; then NH₃ replaces the grafted group's Cl with NH₂, releasing HCl (twice); and in this step BCl₃ binds at the grafted group's N–H and loses Cl as HCl", "sort": "next cycle's ligand exchange", "process": "Steps of this sort occur in a precursor's half-cycle of atomic layer deposition. These molecules and this surface are one of many combinations that were calculated for comparison, and need not be a working process.", "equation": "B–N–H* + BCl₃ → B–N–BCl₂* + HCl", "notation": "A star marks what is bound to the surface. The atoms before a grafted atom count the surface's hydrogens that its ligands have taken, and it may be bonded to more.", "surface": "β-Si₃N₄(0001) with 6.0 NH₂ and 6.0 NH per nm², carrying the product of N–H* + BCl₃ → N–BCl₂* + HCl, and then of N–BCl₂* + NH₃ → N–BCl(NH₂)* + HCl, and then of N–BCl(NH₂)* + NH₃ → N–B(NH₂)₂* + HCl. Its B atom is bonded to one NH of the face's own", "molecules": ["BCl₃, boron trichloride", "NH₃, ammonia", "HCl, hydrogen chloride"], "series": [{"series": "on β-Si₃N₄(0001) with 6.0 NH₂ and 6.0 NH per nm²: first BCl₃ binds at N–H and loses Cl as HCl; then NH₃ replaces the grafted group's Cl with NH₂, releasing HCl (twice); and in this step MCl₃ binds at the grafted group's N–H and loses Cl as HCl", "what_changes": "the central atom M", "here": "B"}, {"series": "on β-Si₃N₄(0001) with 6.0 NH₂ and 6.0 NH per nm², at a grafted M–NH₂: BCl₃ binds at N–H and loses Cl as HCl", "what_changes": "the hydroxide or amide that is grafted beneath", "here": "B(NH₂)₂"}], "method": {"slab": "The slab was cut from the bulk crystal, with five atomic planes. Its lowest layers are held at the bulk's places, and their cut bonds are capped with H. Its top was annealed with the learned potential PET-MAD-S 1.6, and r²SCAN+rVV10 then chose among several forms. The cell has r²SCAN+rVV10's own lattice constants. The crystal's own narrow channels run straight through the slab, to its held back. For this record DFT relaxed all but the 60 held atoms of the slab's 165 (BSi₄₅N₇₁H₄₈), in a periodic cell of 13.16 by 13.16 Å at 120° (1.50 nm²) that is 25 Å high. Any DFT that went into making the slab beforehand, as for its lattice constants, was done in our DFT code, another plane-wave PAW code.", "dft": "Plane-wave PAW DFT in VASP 6.6.1, with a cutoff of 500 eV, the Γ point alone, Gaussian smearing of 0.01 eV and a dipole correction. Each gas is one molecule in a box, at the same cutoff. The PAW datasets are VASP's B_GW, Cl_h, H_GW, N_GW_new and Si, whose projectors are applied in real space on slabs. Structures were converged on r²SCAN+rVV10's own forces, to 0.03 eV/Å unless a doubt says otherwise, by our optimiser, in which a learned potential only chooses the next point, or for some of this step's minima by a preconditioned L-BFGS on DFT's forces alone. Each energy is then a single point from a fresh start, with its total moment held at a whole number. Where a closed shell on a slab had orbitals that polarise easily, or a narrow gap, a start with opposed moments was tried too, and a triplet if that won, if the gap was narrow or, in r²SCAN+rVV10, if one atom had filled and empty levels close together. A molecule with a small gap was tried at other total moments. Other methods began from r²SCAN+rVV10's moments, and on a slab kept an open shell's total. The lowest state is given, and that search can miss a lower one. The values in HSE06-D3(BJ), rev-vdW-DF2 and RPBE are such single points on r²SCAN+rVV10's structures, and not those methods' own minima or saddles. RPBE has no dispersion term, so can put a state that dispersion binds, as it does a large adsorbed molecule, far too high. Short launches in RPBE start each run, seed its spins, and print the charges of r²SCAN+rVV10's orbitals, which they then hold still. Their energies and forces, of which VASP can warn, aren't used.", "search": "Paths were searched with the potential PET-MAD (PET-MAD-S 1.6, learned from r²SCAN without spin), with D3(BJ) added. From 16 choices of reacting atoms it relaxed 222 poses with the bonds half made, tried to climb from 32 of them to saddles, and drove the bonds from 20 other starts, and found 52 paths, repeats included. The choices were of these sorts: at an NH₂ bonded to one B, with that group's own hydrogen; at an NH₂ bonded to one B, with the proton brought to an NH₂ bonded to one B; at an NH₂ bonded to one B, with the proton brought to an NH bonded to one B and one Si; at an NH₂ bonded to one B, with the proton brought to an NH₂ bonded to one Si; at an NH₂ bonded to one B, with the proton brought to an NH bonded to two Si. A second learned potential made 171 further searches for saddles and relaxed 200 poses of the adsorbed gas. The path that is given began as the second potential's proposal. 5 of the lowest paths were then tried in DFT. The record gives one that runs downhill from the gas if there is one, and otherwise the lowest, preferring those without side reactions. Each saddle has a negative curvature in DFT, and was followed down on both sides. A lower path, or another reaction altogether, may exist. Any barrier between the gas and the path's start wasn't searched for in DFT. For the product, DFT also began from a like step's form, with this step's elements put in and relaxed on a learned potential.", "zero_point_terms": "They are harmonic, from the vibrations of 12 atoms at and around the reacting bonds, with all the others held. Each is for r²SCAN+rVV10's own states, and needn't suit a method whose value is between others. DFT's are from central differences of 0.03 Å, which soften the turning of an X–H, so that a free H₂'s or HF's reads up to about 200i cm⁻¹. "}, "known_errors": ["This sort of step missed our check against measurements. Against 4 measured apparent activation energies, of silanes with silica's OH and of water with Al–CH₃, with zero-point terms added, r²SCAN+rVV10 was off by 0.27 eV on average (31% of their mean size), and too low in 2. On the same structures the error was 0.26 eV (30%) in HSE06-D3(BJ), 0.28 eV (33%) in rev-vdW-DF2, 0.48 eV (56%) in RPBE. Of 5 differences over 0.3 eV between those cases, r²SCAN+rVV10 had the right sign in 3, and was off by 0.45 eV (55%) on average. One reference was measured in supercritical CO₂, and one is our slope through two measured rates. No barrier of a metal precursor, or on a nitride, was checked. As a rough test of energies, one molecule's ligand exchanges in r²SCAN+rVV10 released this share of a whole cycle's measured heat, which includes the film's condensation: 72% for Al₂O₃. These checks, and any counts of repeated searches, are from calculations in our DFT code, another code. On our DFT code's structures for 81 cases, VASP's barriers and energies differed from that code's by a mean 0.016 eV in r²SCAN+rVV10 (1.4% of their mean size), by 0.009 eV or less in HSE06-D3(BJ) and RPBE (under 1%), and by 0.031 eV in rev-vdW-DF2 (3%). In the 38 quickest of 64 cases that were repeated whole, r²SCAN+rVV10's values differed by a median 0.013 eV (1%). But three of those searches ended with another path or site, and had values up to fourfold, or 1.5 eV, apart.", "In 97 random steps of this kind, searched with one potential, a second search with twice the tries found a path more than 0.1 eV lower, or one with no barrier, in 16, where barriers averaged 0.9 eV. Three slower ones hadn't ended, and neither search can find a mechanism that wasn't among its routes.", "In our DFT code, a finer k-mesh moved barriers and reaction energies by under 0.01 eV on average (under 1%), and by 0.17 eV at most.", "Energies are electronic ones, extrapolated to no smearing, with no zero-point, thermal or entropy terms and no spin–orbit coupling. They hold for this slab and coverage, and the slab's size wasn't varied for this case."], "reacting_bonds": {"site_and_mechanism": "at an NH₂ bonded to one B, with the proton brought to an NH₂ bonded to one Si", "bonds_to_form": ["B166–N160"], "bonds_to_break": ["N160–H161", "B166–Cl168"], "pairs_that_the_search_drew_together": ["H161–Cl168", "H161–N142"]}, "outcome": "Two saddles were found on the path. The path's largest rise is from the path's start to the products apart.", "values": [{"quantity": "barrier", "definition": "The energy of saddle 1 less that of the path's start. It's the path's largest rise from a minimum to a later saddle.", "eV": {"r²SCAN+rVV10": 0.31, "HSE06-D3(BJ)": 0.35, "rev-vdW-DF2": 0.31, "RPBE": 0.35}, "agreement": "The slab's 3 methods with dispersion span 0.04 eV, or 13% of r²SCAN+rVV10's value.", "zero_point_term_to_add_eV": {"r²SCAN+rVV10": -0.11}}, {"quantity": "saddle's energy from the gas", "definition": "The energy of saddle 1 less that of the reactants apart. It's negative where the saddle lies below the gas's level.", "eV": {"r²SCAN+rVV10": -1.26, "HSE06-D3(BJ)": -1.3, "rev-vdW-DF2": -1.19, "RPBE": -0.35}, "agreement": "The slab's 3 methods with dispersion agree on the sign, and span 0.11 eV, or 9% of r²SCAN+rVV10's value. RPBE, without dispersion, has the same sign as r²SCAN+rVV10.", "zero_point_term_to_add_eV": {"r²SCAN+rVV10": -0.02}}, {"quantity": "reverse barrier", "definition": "The energy of saddle 1 less that of the path's end. It's the largest such rise on the way back from the path's end.", "eV": {"r²SCAN+rVV10": 0.26, "HSE06-D3(BJ)": 0.25, "rev-vdW-DF2": 0.24, "RPBE": 0.27}, "agreement": "The slab's 3 methods with dispersion span 0.02 eV, or 8% of r²SCAN+rVV10's value.", "zero_point_term_to_add_eV": {"r²SCAN+rVV10": -0.07}}, {"quantity": "largest rise", "definition": "Each method's own largest rise from one state to a later one, between the reactants and the products, among the states that it calculated. In r²SCAN+rVV10 it's from the path's start to the products apart.", "eV": {"r²SCAN+rVV10": 0.9, "HSE06-D3(BJ)": 0.93, "rev-vdW-DF2": 0.84, "RPBE": 0.35}, "agreement": "The slab's 3 methods with dispersion span 0.09 eV, or 10% of r²SCAN+rVV10's value.", "zero_point_term_to_add_eV": {"r²SCAN+rVV10": -0.19}}, {"quantity": "adsorption energy", "definition": "The energy of the path's start less that of the reactants apart. It's negative where the gas binds. In that state N160–B166 formed already, though none of the step's bonds has parted. Only places near the reacting sites were searched.", "eV": {"r²SCAN+rVV10": -1.58, "HSE06-D3(BJ)": -1.66, "rev-vdW-DF2": -1.5, "RPBE": -0.7}, "agreement": "The slab's 3 methods with dispersion agree on the sign, and span 0.16 eV, or 10% of r²SCAN+rVV10's value. RPBE, without dispersion, has the same sign as r²SCAN+rVV10.", "zero_point_term_to_add_eV": {"r²SCAN+rVV10": 0.09}}, {"quantity": "reaction energy", "definition": "The energy of the products apart less that of the reactants apart. It's negative where the step releases energy. The surface after was relaxed from this path's end, and may not be in its lowest form.", "eV": {"r²SCAN+rVV10": -0.68, "HSE06-D3(BJ)": -0.73, "rev-vdW-DF2": -0.66, "RPBE": -0.37}, "agreement": "The slab's 3 methods with dispersion agree on the sign, and span 0.07 eV, or 10% of r²SCAN+rVV10's value. RPBE, without dispersion, has the same sign as r²SCAN+rVV10.", "zero_point_term_to_add_eV": {"r²SCAN+rVV10": -0.09}}, {"quantity": "reaction energy to the lowest product found", "definition": "The same equation's energy, to the lowest product found, which DFT relaxed from a form that this or a like step had reached. This case's series take this value. Its route or site, before it relaxed: with the new B also on one of the face's NH₂. In it N142 is bonded to H146, H148, B166 and Si89; N160 is bonded to H162, B159 and B166; B166 is bonded to N160, N142, Cl169 and Cl167. It's the lower of the two in r²SCAN+rVV10, but in RPBE the product of the plain reaction energy lies lower.", "eV": {"r²SCAN+rVV10": -0.86, "HSE06-D3(BJ)": -0.96, "rev-vdW-DF2": -0.81, "RPBE": -0.02}, "agreement": "The slab's 3 methods with dispersion agree on the sign, and span 0.15 eV, or 17% of r²SCAN+rVV10's value."}, {"quantity": "reaction energy before anything leaves", "definition": "The energy of the path's end less that of the reactants apart. At the path's end the acid is a salt, with its proton on N142, 1.8 Å from the halide.", "eV": {"r²SCAN+rVV10": -1.53, "HSE06-D3(BJ)": -1.56, "rev-vdW-DF2": -1.43, "RPBE": -0.62}, "agreement": "The slab's 3 methods with dispersion agree on the sign, and span 0.13 eV, or 8% of r²SCAN+rVV10's value. RPBE, without dispersion, has the same sign as r²SCAN+rVV10.", "zero_point_term_to_add_eV": {"r²SCAN+rVV10": 0.05}}, {"quantity": "desorption energy of what leaves", "definition": "The energy of the products apart less that of the path's end. It includes the surface's relaxation afterwards, and no barrier to it was searched for. At the path's end the acid is a salt, with its proton on N142, 1.8 Å from the halide.", "eV": {"HSE06-D3(BJ)": 0.83, "rev-vdW-DF2": 0.77, "RPBE": 0.25}, "zero_point_term_to_add_eV": {"r²SCAN+rVV10": -0.15}}], "rate_constants": {"about": "log₁₀ of rates in s⁻¹ over one saddle at one site, by harmonic transition-state theory. Each takes its method's energies, and r²SCAN+rVV10's quantum vibrations of the atoms that the zero-point terms cover, with those under 50 cm⁻¹ raised to that. The spread is that of the methods with dispersion. It isn't the whole error, since tunnelling, other paths, anharmonic motion and the other atoms' entropy are left out. None is given where a barrier is too low for the theory, or from a molecule that the method binds by under 3kT. They haven't been checked against measurements, and aren't rates of growth or etching.", "tables": [{"of": "From the path's start over saddle 1. The molecule can desorb instead, so this doesn't rank gases by how readily they react. The products lie above this saddle, so the whole step can be far slower.", "rates": [{"celsius": 100, "log10_per_second": {"r²SCAN+rVV10": 9.9, "HSE06-D3(BJ)": 9.4, "rev-vdW-DF2": 9.9, "RPBE": 9.5}, "spread_in_decades": 0.5}, {"celsius": 200, "log10_per_second": {"r²SCAN+rVV10": 10.5, "HSE06-D3(BJ)": 10.1, "rev-vdW-DF2": 10.6, "RPBE": 10.2}, "spread_in_decades": 0.5}, {"celsius": 300, "log10_per_second": {"r²SCAN+rVV10": 10.9, "HSE06-D3(BJ)": 10.6, "rev-vdW-DF2": 11.0, "RPBE": 10.6}, "spread_in_decades": 0.4}, {"celsius": 400, "log10_per_second": {"r²SCAN+rVV10": 11.2, "HSE06-D3(BJ)": 10.9, "rev-vdW-DF2": 11.2, "RPBE": 11.0}, "spread_in_decades": 0.3}]}, {"of": "Backwards from the path's end over saddle 1. The molecule can desorb instead, so this doesn't rank gases by how readily they react.", "rates": [{"celsius": 100, "log10_per_second": {"r²SCAN+rVV10": 9.7, "HSE06-D3(BJ)": 9.8, "rev-vdW-DF2": 10.1, "RPBE": 9.6}, "spread_in_decades": 0.4}, {"celsius": 200, "log10_per_second": {"r²SCAN+rVV10": 10.3, "HSE06-D3(BJ)": 10.4, "rev-vdW-DF2": 10.6, "RPBE": null}, "spread_in_decades": 0.3}, {"celsius": 300, "log10_per_second": {"r²SCAN+rVV10": 10.7, "HSE06-D3(BJ)": 10.8, "rev-vdW-DF2": 10.9, "RPBE": null}, "spread_in_decades": 0.2}, {"celsius": 400, "log10_per_second": {"r²SCAN+rVV10": 11.0, "HSE06-D3(BJ)": 11.1, "rev-vdW-DF2": 11.2, "RPBE": null}, "spread_in_decades": 0.2}]}]}, "notes": ["HSE06-D3(BJ)'s exact exchange is on VASP's coarser grid (PRECFOCK = Fast). "], "states": {"about": "All of these are r²SCAN+rVV10's, unless a key names another method. An atom's number is its place in the cell, and a bonded neighbour is any atom within about 1.3 times the sum of the covalent radii, which at a saddle can be a mere contact. Energies count from the surface before the step, with any arriving gas far away. An imaginary wavenumber is from DFT's curvature along a direction that the optimiser's model gave, so its size is roughly a lower limit. Stiff vibrations are the harmonic ones above 1300 cm⁻¹, of the atoms around the reacting bonds alone. A slab's gap and edges are those of the whole thin slab at its k-points, surface states and underside included, so they aren't the material's own. Where a molecule has no bound empty level, its LUMO is a state of its box. The dipole is the whole cell's, and is positive where its positive end is on top. Bader's charges are from VASP's smooth valence density, in basins that critic2 found, and in tests lay up to 0.23 e from those of our DFT code (about 6% of Si's, and 10% of H's). ", "in_order": [{"state": "the surface before the step", "is": "a minimum", "lengths_Å": {"N160–H161": 1.0, "H161–N142": 3.73}, "stiff_vibrations_per_cm": [1544, 1580, 3468, 3555, 3559, 3680], "bonded_neighbours_Å": {"N142": "H148 1.01, H146 1.01, Si89 1.73", "N160": "H161 1.00, H162 1.01, B159 1.43", "H161": "N160 1.00"}, "bader_charges_e": {"N142": -1.68, "N160": -1.68, "H161": 0.45}, "gap_eV": {"r²SCAN+rVV10": 3.73, "HSE06-D3(BJ)": 4.17}, "band_edges_from_the_vacuum_eV": {"r²SCAN+rVV10": {"highest_filled": -4.3, "lowest_empty": -0.56}, "HSE06-D3(BJ)": {"highest_filled": -4.91, "lowest_empty": -0.74}}, "dipole_e_Å": 0.71}, {"state": "the arriving gas", "is": "a molecule of BCl₃", "lengths_Å": {"B166–Cl168": 1.74}, "bonded_neighbours_Å": {"B166": "Cl167 1.74, Cl168 1.74, Cl169 1.74", "Cl168": "B166 1.74"}, "bader_charges_e": {"B166": 2.09, "Cl168": -0.7}, "homo_lumo_gap_eV": {"r²SCAN+rVV10": 5.67, "HSE06-D3(BJ)": 6.54}}, {"state": "the path's start", "is": "a minimum", "energy_eV": -1.58, "lengths_Å": {"B166–N160": 1.57, "N160–H161": 1.03, "B166–Cl168": 1.84, "H161–Cl168": 2.9, "H161–N142": 2.22}, "stiff_vibrations_per_cm": [1369, 1580, 1602, 3225, 3317, 3461, 3545], "bonded_neighbours_Å": {"N142": "H146 1.01, H148 1.01, Si89 1.72", "N160": "H161 1.03, H162 1.03, B159 1.53, B166 1.57", "H161": "N160 1.03", "B166": "N160 1.57, Cl168 1.84, Cl169 1.84, Cl167 1.88", "Cl168": "B166 1.84"}, "bader_charges_e": {"N142": -1.68, "N160": -1.76, "H161": 0.5, "B166": 2.08, "Cl168": -0.72, "sum over the atoms from the gas": -0.08}, "gap_eV": {"r²SCAN+rVV10": 4.17, "HSE06-D3(BJ)": 4.74}, "dipole_e_Å": -0.44}, {"state": "saddle 1", "is": "a saddle", "energy_eV": -1.26, "lengths_Å": {"B166–N160": 1.52, "N160–H161": 1.37, "B166–Cl168": 1.87, "H161–Cl168": 2.75, "H161–N142": 1.25}, "angles_deg": {"H161–N160–B166": 99, "Cl168–B166–N160": 109}, "imaginary_wavenumber_per_cm": 792, "stiff_vibrations_per_cm": [1355, 1551, 1627, 1649, 3457, 3479, 3529], "bonded_neighbours_Å": {"N142": "H148 1.02, H146 1.02, H161 1.25, Si89 1.78", "N160": "H162 1.02, B159 1.48, B166 1.52", "H161": "N142 1.25", "B166": "N160 1.52, Cl169 1.83, Cl168 1.87, Cl167 1.93", "Cl168": "B166 1.87"}, "bader_charges_e": {"N142": -1.58, "N160": -1.85, "H161": 0.51, "B166": 2.08, "Cl168": -0.73}, "gap_eV": {"r²SCAN+rVV10": 4.33, "HSE06-D3(BJ)": 4.94}, "dipole_e_Å": -0.9}, {"state": "intermediate 1", "is": "a minimum", "energy_eV": -1.48, "lengths_Å": {"B166–N160": 1.46, "N160–H161": 2.67, "B166–Cl168": 2.01, "H161–Cl168": 2.06, "H161–N142": 1.05}}, {"state": "saddle 2", "is": "a saddle", "energy_eV": -1.43, "lengths_Å": {"B166–N160": 1.42, "N160–H161": 2.83, "B166–Cl168": 2.43, "H161–Cl168": 1.9, "H161–N142": 1.08}, "angles_deg": {"H161–N160–B166": 73, "Cl168–B166–N160": 102}, "bonded_neighbours_Å": {"N142": "H146 1.02, H148 1.05, H161 1.08, Si89 1.80", "N160": "H162 1.01, B166 1.42, B159 1.45", "H161": "N142 1.08", "B166": "N160 1.42, Cl169 1.78, Cl167 1.85", "Cl168": "none"}, "bader_charges_e": {"N142": -1.62, "N160": -1.97, "H161": 0.53, "B166": 2.09, "Cl168": -0.7}, "gap_eV": {"r²SCAN+rVV10": 4.4, "HSE06-D3(BJ)": 5.03}, "dipole_e_Å": -0.84}, {"state": "the path's end", "is": "a minimum", "energy_eV": -1.53, "lengths_Å": {"B166–N160": 1.39, "N160–H161": 2.97, "B166–Cl168": 3.33, "H161–Cl168": 1.82, "H161–N142": 1.11}, "bonded_neighbours_Å": {"N142": "H146 1.02, H148 1.04, H161 1.11, Si89 1.80", "N160": "H162 1.02, B166 1.39, B159 1.46", "H161": "N142 1.11", "B166": "N160 1.39, Cl169 1.75, Cl167 1.80", "Cl168": "none"}, "bader_charges_e": {"N142": -1.63, "N160": -1.97, "H161": 0.53, "B166": 2.14, "Cl168": -0.77}, "gap_eV": {"r²SCAN+rVV10": 4.33, "HSE06-D3(BJ)": 4.95}, "dipole_e_Å": -0.59}, {"state": "the surface after the step", "is": "a minimum", "lengths_Å": {"B166–N160": 1.38}, "stiff_vibrations_per_cm": [1344, 1477, 1542, 3371, 3516, 3611], "bonded_neighbours_Å": {"N142": "H146 1.01, H148 1.01, Si89 1.72", "N160": "H162 1.02, B166 1.38, B159 1.47", "B166": "N160 1.38, Cl169 1.77, Cl167 1.79"}, "bader_charges_e": {"N142": -1.69, "N160": -1.95, "B166": 2.12}, "gap_eV": {"r²SCAN+rVV10": 3.93, "HSE06-D3(BJ)": 4.42}, "band_edges_from_the_vacuum_eV": {"r²SCAN+rVV10": {"highest_filled": -4.91, "lowest_empty": -0.98}, "HSE06-D3(BJ)": {"highest_filled": -5.52, "lowest_empty": -1.1}}, "dipole_e_Å": 0.2}, {"state": "the leaving gas", "is": "a molecule of HCl", "lengths_Å": {"H161–Cl168": 1.28}, "stiff_vibrations_per_cm": [2971], "bonded_neighbours_Å": {"H161": "Cl168 1.28", "Cl168": "H161 1.28"}, "bader_charges_e": {"H161": 0.29, "Cl168": -0.29}, "homo_lumo_gap_eV": {"r²SCAN+rVV10": 7.8, "HSE06-D3(BJ)": 8.31}}]}, "structures": {"about": "Positions in Å of the reacting groups and the atoms that hold them, with the vacuum along +z. The slab is periodic in its plane, so two bonded atoms may be printed a cell apart. The minima and saddles are r²SCAN+rVV10's.", "the path's start": "Si89 10.49 0.23 13.03; N142 11.07 0.91 14.50; H146 10.50 1.56 15.04; H148 12.02 1.26 14.44; B159 9.05 -2.21 15.72; N160 9.26 -0.73 16.07; H161 10.25 -0.48 16.03; H162 8.88 -0.21 15.26; B166 8.65 -0.11 17.38; Cl167 8.84 1.75 17.19; Cl168 9.60 -0.70 18.84; Cl169 6.87 -0.58 17.45", "saddle 1": "Si89 10.44 0.22 12.94; N142 10.93 0.88 14.52; H146 10.62 1.81 14.77; H148 11.93 0.83 14.71; B159 9.32 -2.00 15.64; N160 9.32 -0.56 15.99; H161 10.25 0.14 15.26; H162 8.47 -0.15 15.61; B166 9.60 0.06 17.35; Cl167 9.19 1.93 17.12; Cl168 11.42 -0.12 17.74; Cl169 8.56 -0.62 18.70", "saddle 2": "Si89 10.44 0.20 12.95; N142 11.13 1.03 14.39; H146 10.52 1.70 14.88; H148 11.98 1.54 14.06; B159 8.91 -2.13 15.80; N160 9.02 -0.73 16.14; H161 11.45 0.37 15.18; H162 8.86 -0.13 15.34; B166 9.65 -0.08 17.24; Cl167 9.59 1.77 17.13; Cl168 11.99 -0.50 16.78; Cl169 9.56 -0.72 18.90", "the path's end": "Si89 10.45 0.21 12.96; N142 11.10 1.04 14.41; H146 10.47 1.68 14.89; H148 11.94 1.58 14.09; B159 8.84 -2.11 15.81; N160 8.90 -0.68 16.13; H161 11.51 0.39 15.21; H162 8.81 -0.13 15.29; B166 9.19 0.06 17.27; Cl167 9.23 1.85 17.12; Cl168 12.42 -0.38 16.59; Cl169 9.37 -0.60 18.89"}, "run_times": ["search for the lowest product with the learned potential PET-MAD and D3(BJ), 4 runs (163 to 169 atoms): 537 to 928 s each on 16 vCPUs (AMD EPYC, Intel Xeon).", "first guesses at the step's saddles with the learned potential PET-MAD and D3(BJ), 4 runs (163 to 169 atoms): 565 to 947 s each on 16 vCPUs (AMD EPYC).", "relaxations with a learned potential, and not DFT, 5 runs (161 to 169 atoms): 18 to 49 s each on one shared H100.", "checks of the proposed structures with the learned potential PET-MAD and D3(BJ), 5 runs (163 to 169 atoms): 48 to 456 s each on 8 vCPUs (AMD EPYC, Intel Xeon).", "r²SCAN+rVV10 relaxation in VASP, with the learned potential PET-MAD choosing the steps, 23 runs (159 to 169 atoms): 307 to 1,196 s each on 32 vCPUs (AMD EPYC, Intel Xeon).", "r²SCAN+rVV10 single point in VASP, after a rough start in RPBE, 29 runs (159 to 169 atoms): 250 to 485 s each on 32 vCPUs (AMD EPYC, Intel Xeon).", "r²SCAN+rVV10 relaxation of a molecule in VASP, with the learned potential PET-MAD choosing the steps, 3 runs (2 to 4 atoms): 43 to 182 s each on 8 vCPUs (AMD EPYC, Intel Xeon).", "r²SCAN+rVV10 single point of a molecule in VASP, after a rough start in RPBE, 3 runs (2 to 4 atoms): 80 to 120 s each on 8 vCPUs (AMD EPYC, Intel Xeon).", "search for the step's paths with the learned potential PET-MAD and D3(BJ) (169 atoms): 5,399 s on 16 vCPUs (AMD EPYC).", "searches for saddles and their ends with a learned potential, and not DFT, 3 runs (169 atoms): 21 to 182 s each on one shared H100.", "turning groups about their bonds, with no energies: 5 s on 4 vCPUs (AMD EPYC).", "r²SCAN+rVV10 search for saddles and their ends in VASP, with the learned potential PET-MAD choosing the steps (169 atoms): 6,720 s on 32 vCPUs (Intel Xeon).", "r²SCAN+rVV10 relaxation in VASP, by a preconditioned L-BFGS (167 atoms): 1,426 s on 32 vCPUs (AMD EPYC).", "rev-vdW-DF2 single point in VASP, after a rough start in RPBE, 7 runs (165 to 169 atoms): 215 to 348 s each on 16 vCPUs (AMD EPYC, Intel Xeon).", "RPBE single point in VASP, after a rough start in RPBE, 7 runs (165 to 169 atoms): 209 to 271 s each on 16 vCPUs (AMD EPYC, Intel Xeon).", "HSE06-D3(BJ) single point in VASP, after a rough start in RPBE, 7 runs (165 to 169 atoms): 346 to 1,029 s each on 32 vCPUs (AMD EPYC, Intel Xeon).", "rev-vdW-DF2 single point of a molecule in VASP, after a rough start in RPBE, 2 runs (2 to 4 atoms): 31 to 46 s each on 8 vCPUs (Intel Xeon).", "RPBE single point of a molecule in VASP, after a rough start in RPBE, 2 runs (2 to 4 atoms): 13 to 14 s each on 8 vCPUs (Intel Xeon).", "HSE06-D3(BJ) single point of a molecule in VASP, after a rough start in RPBE, 2 runs (2 to 4 atoms): 25 to 34 s each on 8 vCPUs (AMD EPYC).", "r²SCAN+rVV10 force constants by finite differences in VASP, 6 runs (165 to 169 atoms): 3,960 to 12,161 s each on 32 vCPUs (AMD EPYC, Intel Xeon).", "r²SCAN+rVV10 force constants by finite differences in VASP, 2 runs (2 to 4 atoms): 262 to 737 s each on 8 vCPUs (AMD EPYC, Intel Xeon)."]}